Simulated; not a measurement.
{"material": "amorphous SiO₂/largely crystalline HfO₂ with an oxide layer of 75% B and 25% Pm", "family": "dipole layers between amorphous silica and largely crystalline hafnia", "design": {"dopant": "B", "codopant": "Pm", "share": 25}, "added_cations_1e14_per_cm2": {"B": 5.44, "Pm": 1.81}, "method": "Learned potentials made this structure. NEP89 quenched the two films, and PET-MAD relaxed them, and then, with every mass set to 25 u, melted the middle of the stack at 5000 K, held it at 3200 K for 4.5 ps, cooled it to 1400 K in 9 ps and then to 100 K, and relaxed it. r²SCAN in our DFT code at 500 eV (PAW, Γ point, dipole correction) then relaxed it for up to 12 steps, towards 0.12 eV/Å. Atoms tagged 0 stayed where the potentials put them, and those tagged 2 moved as one body. The undoped stacks' and crystalline oxides' values were calculated beforehand in our DFT code, with the same PAW files. A threshold shift is the vacuum step of a blank, which is the same stack with a layer of HfO₂, less this stack's. The learned potential is poor for open 4f shells, so it melted La in place of Pm, and only the DFT relaxation tells the two apart. There Pm is trivalent, with its 4f electrons held in the core, so their levels are left out of the gap.", "check_against_measurements": "This method missed its check: for six elements, differences between mean shifts were 0.32 V off, where 0.25 was allowed and predicting no change gives 0.44. That supports a large change's direction, and not its size. The other quantities are unchecked. No measured shift was compared for B. No measured shift was compared for Pm.", "limits": "There is no silicon channel, gate metal or fixed charge, and the layer was put at the interface by hand. The potentials have no explicit long-range electrostatics. PET-MAD's energies favour large dipoles more than r²SCAN's do, so it probably exaggerates differences between layers. The slab's free faces can set its gap. The melt's height is fixed by an assumed volume for each oxide, which the added thickness mostly repeats.", "note": "This is one small glass. Its step scatters from glass to glass by 0.6 to 1.2 V, depending on the layer, so only the mean of many is a prediction. A state's shares are as our DFT code divides it among the atoms, and another division would give other shares.", "caution": "Some of these results are doubtful; see the notes after them.", "zero_of_the_shifts": "The blank only adds HfO₂ to HfO₂, which should shift nothing, yet its vacuum step lies 0.26 ± 0.05 V from that of the stack with no layer, for an unknown cause. So the zero of these shifts is unsure by about that much, and those from the blank were mostly more negative than the measured ones.", "threshold_shift_of_all_cells_V": {"mean": -0.311, "standard_error": 0.077, "cells": 128, "mean_from_the_stack_with_no_layer": -0.047}, "r2SCAN": {"vacuum_step_hafnia_less_silica_eV": -0.882, "slab_gap_eV": 4.282, "highest_filled_state_shares": {"O": 0.94, "Si": 0.0, "Hf": 0.05, "Pm": 0.0, "B": 0.0}, "lowest_empty_state_shares": {"O": 0.43, "Si": 0.0, "Hf": 0.57, "Pm": 0.01, "B": 0.0}, "threshold_shift_V": -0.507, "largest_force_left_eV_per_angstrom": 0.239, "dopants": {"B": {"effective_coordination_number": 2.94, "oxygen_bond_angstrom": 1.372, "share_of_its_oxygens_on_Si": 0.13, "share_of_its_oxygens_on_Hf": 0.73}, "Pm": {"effective_coordination_number": 5.29, "oxygen_bond_angstrom": 2.406, "share_of_its_oxygens_on_Si": 0.0, "share_of_its_oxygens_on_Hf": 1.0}}, "Si_O_Si_bridges": 47, "oxygens_on_one_Si": 2, "O_O_bonds": 0}, "structure_from_the_learned_potentials": {"cell_angstrom": [10.5, 10.5, 29.0], "elements": "O O O Si O O Si Si O O O O O O Si O O Si Si O O O Si O O Si Si Si Si O O O Si Si O O O O O O O O O Si O Si O O O O O O Si Si Si O Si O Si O Si O O Si O Si Si O O O O O O O Hf O O O Hf O O O Hf O O O O Hf Hf Hf O Hf Hf Hf O Hf Hf O Hf O Hf Hf O O O Hf Hf O O O O O Hf O O O Hf O O O Hf Hf O Hf O Hf Hf O O O O O O O O O Hf O O O O O O O Pm Pm O B O B O O O O O B O O O O B O B B", "tags": "00101011101100111000011000001111010101111000110011001100011111110000110021212221121112122211212111211121221221111212221222212111111222112222121211111111111111111111", "positions_angstrom": [[1.993, 1.491, 8.962], [4.124, 2.274, 7.565], [2.072, 9.181, 12.409], [9.264, 4.665, 6.041], [8.637, 8.474, 9.777], [5.684, 2.677, 5.534], [4.883, 10.028, 9.621], [3.683, 4.0, 11.295], [8.468, 0.262, 10.72], [8.797, 4.752, 7.595], [7.573, 8.66, 12.151], [0.933, 5.77, 9.805], [2.145, 7.383, 8.025], [10.11, 0.345, 8.717], [6.459, 5.218, 10.748], [10.074, 9.324, 12.285], [3.468, 3.626, 9.748], [0.971, 0.713, 7.954], [4.201, 2.12, 5.959], [4.209, 0.537, 5.597], [8.827, 8.846, 6.05], [3.812, 2.605, 12.092], [8.785, 10.056, 9.272], [0.707, 1.694, 6.672], [6.186, 9.282, 6.03], [2.077, 8.446, 6.792], [9.853, 7.606, 6.36], [4.667, 9.713, 6.418], [4.896, 1.412, 11.923], [4.383, 7.985, 12.928], [7.706, 4.761, 11.681], [6.609, 4.56, 9.269], [0.854, 7.152, 8.99], [8.97, 3.79, 11.332], [7.365, 2.613, 7.664], [5.049, 4.856, 11.416], [4.688, 10.034, 8.006], [3.777, 9.216, 10.512], [0.759, 6.888, 12.227], [0.861, 8.354, 10.116], [4.341, 0.095, 12.69], [10.065, 7.369, 7.986], [2.804, 2.816, 5.386], [7.881, 3.848, 8.582], [5.021, 1.014, 10.324], [7.744, 1.948, 13.258], [1.689, 9.894, 7.397], [1.978, 3.761, 7.663], [10.357, 4.466, 11.765], [6.595, 6.788, 10.538], [3.549, 8.567, 6.117], [7.71, 10.076, 8.054], [3.658, 9.215, 12.149], [1.019, 5.51, 11.416], [2.926, 2.761, 8.532], [8.186, 3.61, 5.367], [1.425, 3.113, 6.278], [6.218, 9.234, 9.954], [8.599, 9.946, 12.154], [8.148, 0.379, 13.384], [7.249, 8.224, 10.612], [8.852, 2.486, 12.222], [6.259, 1.968, 12.597], [0.804, 8.446, 11.743], [9.304, 6.249, 5.624], [7.235, 2.443, 6.042], [7.643, 9.903, 6.443], [7.726, 0.898, 5.751], [8.891, 3.39, 9.767], [2.448, 4.886, 11.834], [0.268, 4.088, 5.707], [0.856, 7.983, 5.809], [8.206, 4.736, 23.58], [6.32, 8.947, 16.603], [1.662, 2.983, 23.204], [7.868, 2.94, 14.557], [8.203, 1.236, 23.576], [0.19, 9.984, 21.819], [9.576, 8.233, 22.105], [4.337, 1.45, 19.994], [3.05, 7.565, 14.892], [0.188, 2.985, 21.817], [4.35, 5.248, 16.172], [0.304, 0.169, 14.794], [9.395, 4.751, 20.074], [2.913, 9.991, 21.621], [3.971, 8.251, 20.014], [1.662, 9.984, 23.206], [1.662, 6.482, 23.2], [6.913, 6.483, 23.208], [5.589, 1.142, 15.944], [0.088, 5.322, 17.274], [4.328, 8.236, 22.102], [3.245, 10.133, 19.243], [2.956, 8.236, 23.572], [7.333, 9.389, 19.796], [7.909, 6.086, 19.532], [9.341, 8.378, 20.012], [6.909, 2.983, 23.205], [1.447, 0.55, 19.625], [8.651, 2.93, 19.379], [2.165, 8.348, 16.517], [0.513, 1.235, 23.632], [0.234, 9.823, 16.97], [2.956, 4.733, 23.57], [9.576, 1.234, 22.105], [7.115, 0.474, 16.986], [5.765, 8.238, 23.633], [5.438, 2.983, 21.814], [5.143, 6.536, 14.702], [9.46, 1.198, 20.005], [10.206, 2.881, 14.832], [3.823, 1.93, 16.106], [2.915, 6.485, 21.616], [6.684, 7.635, 19.468], [5.441, 6.486, 21.818], [4.324, 1.233, 22.105], [0.515, 4.737, 23.63], [4.219, 3.428, 17.629], [8.164, 9.984, 21.621], [6.911, 9.984, 23.204], [9.574, 4.734, 22.105], [8.206, 8.234, 23.578], [5.316, 3.129, 19.224], [0.515, 8.231, 23.631], [3.001, 6.496, 19.395], [10.464, 9.827, 19.02], [3.357, 6.55, 17.427], [3.975, 9.117, 17.42], [8.428, 10.01, 18.335], [7.013, 2.052, 18.395], [8.163, 6.484, 21.622], [0.191, 6.483, 21.811], [5.764, 4.734, 23.629], [5.742, 10.073, 18.566], [8.808, 6.278, 17.788], [4.327, 4.734, 22.1], [5.762, 1.233, 23.631], [2.909, 2.98, 21.617], [2.955, 1.236, 23.58], [4.119, 4.774, 19.922], [8.16, 2.988, 21.62], [1.727, 8.625, 18.696], [5.442, 9.985, 21.812], [7.441, 6.684, 15.822], [1.84, 2.837, 19.141], [4.057, 3.645, 15.108], [0.939, 3.046, 15.375], [6.153, 5.408, 16.88], [10.055, 10.448, 15.928], [9.029, 4.787, 15.636], [2.596, 10.306, 15.446], [6.918, 4.348, 19.521], [8.783, 0.385, 15.969], [1.849, 1.973, 15.105], [1.578, 0.571, 15.058], [1.394, 5.359, 18.878], [0.711, 7.001, 16.454], [10.117, 3.248, 18.106], [2.978, 1.174, 17.782], [5.315, 9.24, 17.48], [1.347, 4.037, 16.183], [9.028, 3.577, 15.028], [4.182, 7.387, 14.167]]}, "structure_after_r2SCAN": {"cell_angstrom": [10.5, 10.5, 29.0], "elements": "O O O Si O O Si Si O O O O O O Si O O Si Si O O O Si O O Si Si Si Si O O O Si Si O O O O O O O O O Si O Si O O O O O O Si Si Si O Si O Si O Si O O Si O Si Si O O O O O O O Hf O O O Hf O O O Hf O O O O Hf Hf Hf O Hf Hf Hf O Hf Hf O Hf O Hf Hf O O O Hf Hf O O O O O Hf O O O Hf O O O Hf Hf O Hf O Hf Hf O O O O O O O O O Hf O O O O O O O Pm Pm O B O B O O O O O B O O O O B O B B", "tags": "00101011101100111000011000001111010101111000110011001100011111110000110021212221121112122211212111211121221221111212221222212111111222112222121211111111111111111111", "positions_angstrom": [[1.993, 1.491, 8.962], [4.124, 2.274, 7.565], [2.017, 9.126, 12.384], [9.264, 4.665, 6.041], [8.604, 8.452, 9.74], [5.684, 2.677, 5.534], [4.836, 10.006, 9.622], [3.669, 3.997, 11.293], [8.472, 0.241, 10.708], [8.797, 4.752, 7.595], [7.53, 8.62, 12.094], [0.908, 5.764, 9.795], [2.145, 7.383, 8.025], [10.11, 0.345, 8.717], [6.443, 5.224, 10.724], [10.019, 9.269, 12.284], [3.47, 3.632, 9.742], [0.971, 0.713, 7.954], [4.201, 2.12, 5.959], [4.209, 0.537, 5.597], [8.827, 8.846, 6.05], [3.72, 2.596, 12.09], [8.785, 10.045, 9.262], [0.707, 1.694, 6.672], [6.186, 9.282, 6.03], [2.077, 8.446, 6.792], [9.853, 7.606, 6.36], [4.667, 9.713, 6.418], [4.778, 1.384, 11.908], [4.304, 7.959, 12.97], [7.736, 4.824, 11.62], [6.604, 4.563, 9.248], [0.854, 7.152, 8.99], [8.951, 3.774, 11.324], [7.365, 2.613, 7.664], [5.065, 4.804, 11.424], [4.688, 10.034, 8.006], [3.77, 9.141, 10.516], [0.673, 6.843, 12.212], [0.832, 8.347, 10.11], [4.237, 0.068, 12.682], [10.065, 7.369, 7.986], [2.804, 2.816, 5.386], [7.881, 3.848, 8.582], [4.894, 0.995, 10.311], [7.627, 1.881, 13.212], [1.689, 9.894, 7.397], [1.978, 3.761, 7.663], [10.375, 4.383, 11.741], [6.503, 6.796, 10.488], [3.549, 8.567, 6.117], [7.71, 10.076, 8.054], [3.602, 9.168, 12.151], [0.993, 5.476, 11.402], [2.926, 2.761, 8.532], [8.186, 3.61, 5.367], [1.425, 3.113, 6.278], [6.206, 9.274, 9.942], [8.552, 9.899, 12.124], [8.042, 0.324, 13.324], [7.205, 8.211, 10.559], [8.742, 2.494, 12.23], [6.16, 1.926, 12.532], [0.744, 8.4, 11.736], [9.304, 6.249, 5.624], [7.235, 2.443, 6.042], [7.643, 9.903, 6.443], [7.726, 0.898, 5.751], [8.876, 3.364, 9.763], [2.455, 4.927, 11.808], [0.268, 4.088, 5.707], [0.856, 7.983, 5.809], [7.783, 4.448, 23.563], [5.988, 8.69, 16.574], [1.238, 2.695, 23.187], [7.694, 2.803, 14.552], [7.78, 0.949, 23.558], [-0.233, 9.696, 21.801], [9.153, 7.946, 22.088], [3.905, 1.147, 19.965], [3.174, 7.057, 14.964], [-0.235, 2.698, 21.8], [4.165, 5.357, 16.009], [-0.168, -0.004, 14.798], [9.016, 4.483, 20.055], [2.49, 9.703, 21.604], [3.542, 7.965, 19.979], [1.239, 9.696, 23.189], [1.239, 6.195, 23.182], [6.49, 6.196, 23.19], [5.179, 1.0, 15.932], [-0.206, 4.975, 17.332], [3.905, 7.948, 22.085], [2.848, 9.863, 19.147], [2.533, 7.948, 23.555], [6.928, 9.111, 19.779], [7.547, 5.822, 19.501], [8.926, 8.121, 19.985], [6.486, 2.695, 23.187], [1.053, 0.304, 19.535], [8.277, 2.654, 19.39], [1.892, 7.933, 16.506], [0.09, 0.947, 23.615], [-0.311, 9.63, 16.955], [2.534, 4.445, 23.553], [9.153, 0.946, 22.088], [6.674, 0.262, 16.996], [5.342, 7.95, 23.615], [5.015, 2.695, 21.797], [5.33, 6.426, 14.524], [9.036, 0.89, 19.992], [10.033, 2.659, 14.836], [3.512, 1.946, 16.156], [2.492, 6.198, 21.599], [6.302, 7.355, 19.442], [5.018, 6.198, 21.801], [3.9, 0.945, 22.087], [0.092, 4.449, 23.613], [3.863, 3.154, 17.758], [7.741, 9.696, 21.604], [6.488, 9.696, 23.187], [9.151, 4.447, 22.088], [7.784, 7.946, 23.561], [4.963, 2.833, 19.314], [0.092, 7.944, 23.614], [2.696, 6.151, 19.419], [10.033, 9.592, 18.971], [3.054, 6.256, 17.455], [3.638, 8.798, 17.357], [7.99, 9.757, 18.307], [6.616, 1.761, 18.456], [7.74, 6.196, 21.605], [-0.232, 6.196, 21.793], [5.341, 4.446, 23.612], [5.334, 9.791, 18.542], [8.6, 6.056, 17.821], [3.904, 4.446, 22.083], [5.339, 0.946, 23.614], [2.486, 2.692, 21.6], [2.532, 0.948, 23.563], [3.798, 4.507, 19.954], [7.737, 2.7, 21.603], [1.323, 8.399, 18.533], [5.02, 9.697, 21.794], [7.292, 6.543, 15.939], [1.533, 2.5, 18.975], [3.768, 3.668, 15.156], [0.725, 2.591, 15.47], [5.88, 5.377, 16.949], [9.569, 10.284, 15.918], [8.854, 4.58, 15.661], [1.995, 9.614, 15.296], [6.569, 4.089, 19.473], [8.304, 0.261, 15.941], [1.611, 1.498, 15.117], [1.17, 0.118, 15.04], [1.101, 5.004, 18.896], [0.512, 6.531, 16.34], [9.76, 2.936, 18.132], [2.64, 0.861, 17.654], [4.965, 8.948, 17.447], [1.163, 3.414, 16.438], [8.864, 3.381, 15.042], [4.264, 7.209, 14.121]]}, "notes_on_the_results": {"known_limit": "Where our DFT code holds a lanthanide's 4f shell in the core, it uses pslibrary's PAW files with an added f projector. That projector was set by agreement with VASP, so a repeat in VASP isn't wholly independent. "}, "run_times": ["melt and quench of 2 cells with the learned potential PET-MAD, 64 runs (164 atoms): 3,337 to 7,454 s each on 4 vCPUs (AMD EPYC).", "r²SCAN relaxation in our DFT code, 128 runs (164 atoms): 127 to 736 s each on 16 vCPUs (AMD EPYC, Intel Xeon).", "HSE06 single point in our DFT code, 4 runs (164 atoms): 388 to 731 s each on 16 vCPUs (AMD EPYC, Intel Xeon)."]}